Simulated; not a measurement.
{"material": "amorphous SiO₂/largely crystalline HfO₂ with an oxide layer of 75% P and 25% Ge", "family": "dipole layers between amorphous silica and largely crystalline hafnia", "design": {"dopant": "P", "codopant": "Ge", "share": 25}, "added_cations_1e14_per_cm2": {"Ge": 1.81, "P": 5.44}, "method": "Learned potentials made this structure. NEP89 quenched the two films, and PET-MAD relaxed them, and then, with every mass set to 25 u, melted the middle of the stack at 5000 K, held it at 3200 K for 4.5 ps, cooled it to 1400 K in 9 ps and then to 100 K, and relaxed it. r²SCAN at 500 eV (PAW, Γ point, dipole correction) then relaxed it for up to 12 steps, towards 0.12 eV/Å. Atoms tagged 0 stayed where the potentials put them, and those tagged 2 moved as one body. The undoped stacks' and crystalline oxides' values were calculated beforehand in the DFT code, with the same PAW files. A threshold shift is the vacuum step of a blank, which is the same stack with a layer of HfO₂, less this stack's. In trials with P alone, no chain of bonds joined the silica to the hafnia in 3 of 16 cells. The shift of such a cell is that of two separate faces with the oxide between them, and not of a bonded gate stack.", "check_against_measurements": "This method missed its check: for six elements, differences between mean shifts were 0.32 V off, where 0.25 was allowed and predicting no change gives 0.44. That supports a large change's direction, and not its size. The other quantities are unchecked. No measured shift was compared for Ge. No measured shift was compared for P.", "limits": "There is no silicon channel, gate metal or fixed charge, and the layer was put at the interface by hand. The potentials have no explicit long-range electrostatics. PET-MAD's energies favour large dipoles more than r²SCAN's do, so it probably exaggerates differences between layers. The slab's free faces can set its gap. The melt's height is fixed by an assumed volume for each oxide, which the added thickness mostly repeats.", "note": "This is one small glass. Its step scatters from glass to glass by 0.6 to 1.2 V, depending on the layer, so only the mean of many is a prediction. A state's shares are as the DFT code divides it among the atoms, and another division would give other shares.", "zero_of_the_shifts": "The blank only adds HfO₂ to HfO₂, which should shift nothing, yet its vacuum step lies 0.26 ± 0.05 V from that of the stack with no layer, for an unknown cause. So the zero of these shifts is unsure by about that much, and those from the blank were mostly more negative than the measured ones. This layer's mean shift is negative from the blank and positive from the stack with no layer, so the calculation doesn't show which way it moves a threshold.", "threshold_shift_of_all_cells_V": {"mean": -0.185, "standard_error": 0.107, "cells": 119, "mean_from_the_stack_with_no_layer": 0.08}, "left_out_of_the_mean_because": "the gap was under 0.2 eV", "r2SCAN": {"vacuum_step_hafnia_less_silica_eV": -0.458, "slab_gap_eV": 0.019, "highest_filled_state_shares": {"O": 0.82, "Si": 0.0, "Hf": 0.03, "P": 0.01, "Ge": 0.14}, "lowest_empty_state_shares": {"O": 0.73, "Si": 0.0, "Hf": 0.02, "P": 0.01, "Ge": 0.23}, "threshold_shift_V": -1.135, "largest_force_left_eV_per_angstrom": 0.107, "dopants": {"Ge": {"effective_coordination_number": 3.49, "oxygen_bond_angstrom": 1.792, "share_of_its_oxygens_on_Si": 0.0, "share_of_its_oxygens_on_Hf": 0.57}, "P": {"effective_coordination_number": 3.89, "oxygen_bond_angstrom": 1.537, "share_of_its_oxygens_on_Si": 0.09, "share_of_its_oxygens_on_Hf": 0.7}}, "Si_O_Si_bridges": 47, "oxygens_on_one_Si": 2, "O_O_bonds": 0}, "structure_from_the_learned_potentials": {"cell_angstrom": [10.5, 10.5, 30.0], "elements": "O O O Si O Si O Si O O O Si Si O Si O Si O O Si O O O Si Si O O O Si Si O Si O Si O Si O Si O Si O O Si O Si O O O O Si O O O O O O O O O O Si O Si O Si O O O O O Si O O O O O Hf O Hf Hf Hf Hf O O O O Hf O O Hf O O Hf O O Hf O O Hf O O O Hf O O O O Hf O Hf Hf O O O Hf O Hf O Hf O Hf O O Hf O O O O O O O O O O Hf Hf O Hf O Hf O O Hf O P P O O O Ge O O O Ge O O O P O O O P O O O O P O O O P", "tags": "000101100101110000010110110111000110101010011011010010101100001101010001111121112211212122222212221121112121221222111212111222212112112122122112111111111111111111111111111", "positions_angstrom": [[5.747, 2.725, 7.65], [1.735, 3.892, 5.682], [0.318, 4.396, 7.828], [6.09, 3.245, 9.21], [6.294, 5.914, 7.51], [4.237, 4.632, 11.351], [1.344, 3.85, 10.071], [0.259, 4.372, 6.201], [9.318, 0.576, 5.42], [8.254, 5.498, 12.236], [5.131, 6.697, 5.414], [9.845, 8.686, 11.237], [0.628, 5.045, 9.259], [0.66, 2.107, 11.943], [8.843, 1.992, 6.08], [10.344, 5.91, 5.798], [7.461, 5.685, 8.612], [9.013, 8.357, 6.06], [1.593, 8.544, 7.784], [6.83, 8.842, 10.952], [6.5, 4.325, 5.459], [5.752, 8.908, 9.728], [9.996, 10.085, 12.084], [5.953, 2.95, 6.061], [1.678, 7.966, 9.282], [6.527, 7.632, 12.005], [3.918, 0.04, 8.647], [9.841, 5.498, 10.156], [9.79, 5.746, 11.778], [4.317, 8.964, 8.996], [9.634, 3.344, 5.59], [9.035, 6.769, 6.262], [1.346, 0.962, 8.452], [1.406, 3.546, 11.669], [6.049, 1.71, 13.15], [6.416, 5.857, 5.881], [0.49, 8.65, 10.105], [2.049, 9.017, 6.301], [6.419, 2.132, 10.381], [10.226, 0.905, 8.483], [7.009, 6.307, 10.015], [4.352, 7.884, 7.753], [3.193, 3.701, 6.41], [1.576, 6.354, 9.171], [6.842, 6.066, 11.642], [0.735, 9.336, 5.444], [3.1, 8.414, 9.925], [5.744, 4.909, 11.978], [9.304, 1.963, 7.649], [6.916, 1.385, 11.765], [8.743, 6.346, 7.834], [9.842, 10.011, 7.756], [0.428, 4.71, 12.372], [4.4, 3.028, 5.497], [8.394, 8.679, 10.501], [3.531, 5.275, 6.891], [4.769, 4.077, 9.845], [10.306, 1.105, 15.614], [7.236, 1.981, 5.745], [2.794, 10.474, 6.409], [9.833, 9.723, 6.156], [7.792, 6.409, 5.306], [9.882, 1.148, 11.586], [8.464, 1.774, 12.092], [3.943, 6.858, 6.517], [9.741, 1.049, 9.985], [7.516, 4.09, 8.929], [10.079, 7.322, 12.112], [2.828, 7.73, 5.704], [3.059, 2.506, 7.532], [2.815, 0.906, 7.762], [6.758, 10.295, 11.638], [4.01, 10.333, 18.429], [9.241, 5.634, 20.33], [8.95, 0.113, 21.035], [6.027, 8.889, 16.92], [0.585, 5.672, 24.263], [7.892, 3.134, 16.015], [5.762, 9.126, 19.061], [9.516, 9.552, 19.52], [2.336, 8.337, 23.158], [7.584, 5.673, 24.263], [0.911, 4.508, 19.403], [2.399, 5.547, 21.199], [7.585, 6.925, 22.68], [9.257, 2.91, 21.018], [9.334, 8.336, 23.161], [7.648, 8.349, 19.164], [7.582, 4.201, 22.875], [5.831, 3.085, 23.165], [0.583, 9.451, 22.876], [9.333, 4.525, 24.69], [7.586, 0.42, 24.269], [7.582, 1.674, 22.688], [1.372, 2.872, 14.707], [0.584, 0.42, 24.27], [5.839, 9.773, 24.691], [2.334, 4.523, 24.693], [3.995, 1.546, 17.325], [7.583, 3.037, 19.045], [7.587, 9.454, 22.872], [5.805, 8.059, 21.02], [7.65, 1.499, 20.551], [5.913, 2.848, 21.043], [5.829, 1.717, 24.642], [2.859, 2.369, 18.844], [2.332, 6.965, 24.631], [0.762, 6.412, 20.639], [5.834, 6.968, 24.633], [4.083, 5.673, 24.261], [9.419, 3.918, 19.342], [4.081, 4.2, 22.873], [9.332, 9.772, 24.694], [9.336, 1.715, 24.642], [1.324, 4.866, 15.375], [9.531, 7.998, 20.993], [2.497, 9.093, 19.01], [2.331, 1.713, 24.644], [7.661, 6.969, 20.58], [5.831, 4.527, 24.687], [4.067, 6.559, 20.6], [2.138, 1.311, 16.492], [1.859, 8.742, 17.099], [2.332, 3.082, 23.168], [0.584, 6.924, 22.678], [4.084, 6.925, 22.678], [2.336, 9.771, 24.688], [9.876, 3.08, 17.388], [9.336, 6.966, 24.635], [0.901, 10.044, 19.526], [2.39, 8.062, 20.918], [0.584, 1.673, 22.686], [4.137, 0.177, 12.944], [2.301, 4.436, 16.965], [9.332, 3.085, 23.167], [5.742, 3.831, 19.359], [4.081, 1.674, 22.686], [5.837, 8.337, 23.159], [5.097, 3.103, 17.662], [4.086, 0.42, 24.269], [4.089, 9.453, 22.875], [6.217, 0.272, 19.941], [8.623, 1.325, 16.711], [0.584, 4.2, 22.876], [8.973, 4.101, 16.534], [5.015, 0.838, 13.987], [5.773, 10.094, 14.666], [6.149, 5.684, 20.098], [3.05, 3.586, 11.919], [2.382, 9.958, 12.642], [4.746, 6.72, 13.879], [3.491, 6.071, 11.72], [1.161, 7.2, 18.77], [2.459, 4.032, 18.662], [9.879, 8.439, 17.585], [0.709, 6.65, 16.293], [8.573, 5.11, 17.596], [6.524, 10.036, 16.085], [4.165, 7.792, 19.024], [2.394, 5.796, 13.988], [8.721, 0.683, 18.534], [1.276, 1.414, 15.241], [2.72, 8.099, 13.1], [1.724, 0.368, 14.211], [6.28, 0.863, 16.835], [9.78, 4.652, 15.367], [0.694, 7.751, 17.324], [8.01, 10.086, 15.738], [4.394, 1.633, 15.083], [3.875, 4.906, 19.292], [3.419, 6.732, 13.256]]}, "structure_after_r2SCAN": {"cell_angstrom": [10.5, 10.5, 30.0], "elements": "O O O Si O Si O Si O O O Si Si O Si O Si O O Si O O O Si Si O O O Si Si O Si O Si O Si O Si O Si O O Si O Si O O O O Si O O O O O O O O O O Si O Si O Si O O O O O Si O O O O O Hf O Hf Hf Hf Hf O O O O Hf O O Hf O O Hf O O Hf O O Hf O O O Hf O O O O Hf O Hf Hf O O O Hf O Hf O Hf O Hf O O Hf O O O O O O O O O O Hf Hf O Hf O Hf O O Hf O P P O O O Ge O O O Ge O O O P O O O P O O O O P O O O P", "tags": "000101100101110000010110110111000110101010011011010010101100001101010001111121112211212122222212221121112121221222111212111222212112112122122112111111111111111111111111111", "positions_angstrom": [[5.747, 2.725, 7.65], [1.735, 3.892, 5.682], [0.318, 4.396, 7.828], [6.113, 3.25, 9.174], [6.294, 5.914, 7.51], [4.281, 4.701, 11.288], [1.388, 3.849, 10.049], [0.259, 4.372, 6.201], [9.318, 0.576, 5.42], [8.277, 5.444, 12.205], [5.131, 6.697, 5.414], [9.894, 8.671, 11.222], [0.658, 5.044, 9.248], [0.739, 2.087, 11.881], [8.843, 1.992, 6.08], [10.344, 5.91, 5.798], [7.461, 5.685, 8.612], [9.013, 8.357, 6.06], [1.593, 8.544, 7.784], [6.912, 8.84, 10.893], [6.5, 4.325, 5.459], [5.791, 8.9, 9.705], [10.114, 10.074, 12.074], [5.953, 2.95, 6.061], [1.718, 7.958, 9.271], [6.673, 7.663, 11.993], [3.918, 0.04, 8.647], [9.871, 5.485, 10.146], [9.812, 5.728, 11.765], [4.348, 8.972, 8.98], [9.634, 3.344, 5.59], [9.035, 6.769, 6.262], [1.346, 0.962, 8.452], [1.462, 3.554, 11.643], [6.026, 1.759, 12.919], [6.416, 5.857, 5.881], [0.554, 8.641, 10.12], [2.049, 9.017, 6.301], [6.489, 2.103, 10.276], [10.226, 0.905, 8.483], [7.017, 6.312, 10.012], [4.352, 7.884, 7.753], [3.193, 3.701, 6.41], [1.613, 6.349, 9.156], [6.89, 6.086, 11.639], [0.735, 9.336, 5.444], [3.131, 8.437, 9.917], [5.731, 4.997, 12.012], [9.304, 1.963, 7.649], [7.013, 1.392, 11.637], [8.743, 6.346, 7.834], [9.842, 10.011, 7.756], [0.483, 4.711, 12.346], [4.4, 3.028, 5.497], [8.474, 8.696, 10.434], [3.531, 5.275, 6.891], [4.829, 4.095, 9.832], [10.425, 1.271, 15.193], [7.236, 1.981, 5.745], [2.794, 10.474, 6.409], [9.833, 9.723, 6.156], [7.792, 6.409, 5.306], [9.946, 1.136, 11.57], [8.533, 1.781, 12.074], [3.943, 6.858, 6.517], [9.736, 1.021, 9.983], [7.516, 4.09, 8.929], [10.07, 7.307, 12.1], [2.828, 7.73, 5.704], [3.059, 2.506, 7.532], [2.815, 0.906, 7.762], [6.866, 10.306, 11.553], [4.398, 10.439, 18.077], [9.658, 5.743, 19.9], [9.422, 0.21, 20.616], [6.437, 8.962, 16.543], [1.059, 5.805, 23.798], [8.085, 3.37, 15.608], [6.19, 9.22, 18.674], [9.965, 9.648, 19.034], [2.81, 8.469, 22.693], [8.057, 5.806, 23.798], [1.295, 4.665, 18.935], [2.847, 5.646, 20.715], [8.059, 7.058, 22.214], [9.688, 3.023, 20.513], [9.808, 8.469, 22.696], [8.092, 8.474, 18.716], [8.056, 4.334, 22.41], [6.305, 3.218, 22.7], [1.057, 9.584, 22.41], [9.806, 4.658, 24.225], [8.059, 0.553, 23.804], [8.056, 1.807, 22.222], [1.615, 2.929, 14.357], [1.058, 0.552, 23.804], [6.312, 9.906, 24.225], [2.808, 4.655, 24.227], [4.191, 1.622, 17.012], [8.016, 3.052, 18.474], [8.061, 9.586, 22.406], [6.26, 8.171, 20.553], [8.09, 1.618, 20.102], [6.398, 2.996, 20.542], [6.303, 1.85, 24.176], [3.102, 2.483, 18.488], [2.806, 7.098, 24.165], [1.182, 6.522, 20.216], [6.308, 7.1, 24.167], [4.557, 5.805, 23.796], [9.828, 4.067, 18.876], [4.554, 4.332, 22.407], [9.806, 9.904, 24.228], [9.809, 1.848, 24.176], [1.506, 4.942, 15.061], [9.98, 8.123, 20.516], [2.909, 9.15, 18.605], [2.805, 1.845, 24.178], [8.105, 7.084, 20.128], [6.305, 4.66, 24.222], [4.536, 6.641, 20.155], [2.219, 1.402, 16.265], [2.31, 8.811, 16.645], [2.806, 3.215, 22.702], [1.058, 7.057, 22.212], [4.558, 7.058, 22.212], [2.81, 9.903, 24.223], [10.178, 3.324, 16.858], [9.81, 7.098, 24.17], [1.339, 10.177, 19.067], [2.817, 8.15, 20.471], [1.058, 1.805, 22.22], [4.255, 0.03, 12.723], [2.655, 4.499, 16.536], [9.806, 3.217, 22.701], [6.217, 3.958, 18.864], [4.555, 1.806, 22.22], [6.311, 8.469, 22.693], [5.38, 3.105, 17.303], [4.56, 0.552, 23.803], [4.562, 9.585, 22.409], [6.673, 0.354, 19.568], [8.782, 1.556, 16.389], [1.058, 4.332, 22.41], [9.167, 4.334, 16.107], [5.124, 0.78, 13.744], [6.021, 10.133, 14.352], [6.588, 5.791, 19.66], [3.106, 3.679, 11.889], [2.482, 10.018, 12.576], [4.657, 7.286, 13.587], [3.559, 6.196, 11.484], [1.514, 7.353, 18.349], [2.857, 4.176, 18.247], [10.31, 8.648, 17.091], [1.04, 6.742, 15.928], [8.796, 5.295, 17.222], [6.872, 10.132, 15.72], [4.596, 7.882, 18.59], [2.531, 5.906, 13.69], [9.136, 0.793, 18.127], [1.413, 1.532, 14.988], [2.436, 8.188, 12.726], [1.922, 0.355, 14.07], [6.597, 0.962, 16.46], [9.945, 4.92, 14.937], [1.098, 7.895, 16.897], [8.328, 10.27, 15.319], [4.439, 1.526, 14.83], [4.315, 5.001, 18.822], [3.398, 6.941, 12.94]]}, "run_times": ["melt and quench of 2 cells with the learned potential PET-MAD, 64 runs (171 atoms): 2,592 to 8,457 s each on 4 vCPUs (AMD EPYC, Intel Xeon).", "r²SCAN relaxation, 127 runs (171 atoms): 116 to 1,870 s each on 16 vCPUs (AMD EPYC, Intel Xeon).", "HSE06 single point, 4 runs (171 atoms): 499 to 594 s each on 16 vCPUs (AMD EPYC)."]}